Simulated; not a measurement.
{"formula": "MnFe3S4", "space_group": "P-43m", "property": "magnetic ordering temperature, exchange couplings and magnons", "method": {"name": "r²SCAN linear response, with a classical Monte Carlo", "program": "The DFT code and UppASD 6.0.2", "known_error": "On insulators it came within a fifth of the measured ordering temperature for 10 of 16 in our first test, but within a quarter for only 3 of 11 in a second, where it gave 0.5 to 5 times the measured one."}, "notes": ["These values belong to the calculated collinear order, which may well not be the real one, and another order would have others.", "The spins are turned slightly, with all the electrons free to relax, and the energy is mapped on E = −Σ J e·e over pairs of unit vectors, so a positive J favours parallel spins.", "The response is on a k-mesh of 108 points, with 172 empty bands and a smearing of 0.05 eV.", "The model leaves out anisotropy, which can hold a collinear order against a small gain.", "The Curie–Weiss temperature is much rougher than an ordering temperature, and can have the wrong sign where couplings compete.", "A coupling's neighbours are the number of such pairs that an atom of its first site has, on average.", "With the same couplings, quantum spins S would have mean-field and Curie–Weiss temperatures (S + 1)/S times as large as these classical ones.", "For Cr, Mn, Fe and Ni, r²SCAN's couplings are about 1.1 to 1.7 times too strong (judging by Alaei et al., arXiv:2504.15764). Classical spins order too low, which partly hides that in the temperature.", "The remaining notes are on the crystal's structure and ground state.", "r²SCAN's large moments can open a gap in a chalcogenide or pnictide of Fe, Co or Ni that is really a metal, as FeSe is, though a real gap may also be over twice as wide.", "r²SCAN can choose the wrong magnetic order, or give one to a crystal that really has none."], "caution": "Some of these results are doubtful; see the notes after them.", "structure": {"cell": {"a": 5.416}, "sites": [["Mn", "1a", 0, 0, 0], ["Fe", "3d", 0.5, 0, 0], ["S", "4e", 0.2438, 0.2438, 0.2438]], "relaxed_in": "r²SCAN", "starting_structure": "a calculated one from the Alexandria database"}, "values": {"neel_temperature_K": null, "mean_field_temperature_K": null, "curie_weiss_temperature_K": -2030, "model_keeps_the_order": false, "magnon_bandwidth_meV": null, "mean_spins_with_what_they_induce_μB": {"Mn": 3.63, "Fe": 3.51}, "chief_couplings": [{"pair": "Mn–Fe", "distance_Å": 2.71, "neighbours": 4, "spins": "opposed", "J_meV": -174.5}, {"pair": "Mn–Fe", "distance_Å": 2.71, "neighbours": 1, "spins": "opposed", "J_meV": -126.7}, {"pair": "Mn–Fe", "distance_Å": 2.71, "neighbours": 1, "spins": "parallel", "J_meV": 53.3}, {"pair": "Fe–Fe", "distance_Å": 3.83, "neighbours": 1.33, "spins": "parallel", "J_meV": -33.4}, {"pair": "Fe–Fe", "distance_Å": 3.83, "neighbours": 5.33, "spins": "half opposed", "J_meV": -17.1}, {"pair": "Fe–Fe", "distance_Å": 3.83, "neighbours": 1.33, "spins": "parallel", "J_meV": -4.0}, {"pair": "Fe–Fe", "distance_Å": 5.42, "neighbours": 1.33, "spins": "parallel", "J_meV": -8.5}, {"pair": "Fe–Fe", "distance_Å": 5.42, "neighbours": 0.667, "spins": "opposed", "J_meV": -4.6}, {"pair": "Fe–Fe", "distance_Å": 5.42, "neighbours": 4, "spins": "33% opposed", "J_meV": -0.2}, {"pair": "Mn–Mn", "distance_Å": 5.42, "neighbours": 4, "spins": "parallel", "J_meV": -11.2}, {"pair": "Mn–Mn", "distance_Å": 5.42, "neighbours": 2, "spins": "opposed", "J_meV": -7.1}]}, "ground_state": {"method": "r²SCAN", "program": "dft", "energy_above_hull_meV_per_atom": 98, "magnetic_order": "antiferromagnetic"}, "notes_on_the_results": {"notes": ["In this calculation it is an insulator, with a gap of 0.47 eV. That is judged on a k-mesh, between whose points so narrow a gap may close.", "All of one atom's couplings add up to: Mn +849, Fe +252 meV. In such a sum each counts as positive where it favours this order. The model fades them out between 7 and 14 Å, and each sum is of the faded ones, though the chief couplings are given whole. Pairs that the crystal's symmetry relates have different couplings in this order, which no Heisenberg model on a rigid lattice would give. One cause may be that the order strains the cell, so that the pairs' lengths differ from those listed by up to 0.10 Å. The couplings are therefore averaged for all but the magnons, and then add up to: Mn +495, Fe +120 meV. In the model, parallel spins lie 366 meV per spin above this order, with the structure held.", "Cooled in UppASD, the model ends in another collinear order, 20 meV per spin below this order. That gain is 15.7% of the cooled state's energy. In that state the Mn–Fe pairs at 2.71 Å that are parallel in this order have a mean cosine of −1.00, and the Fe–Fe pairs at 3.83 Å that are opposed in this order have a mean cosine of +1.00.", "In a classical Monte Carlo (UppASD) the cooled state orders at 372 K, against 1320 K in mean field. Since that state isn't the collinear order that was calculated, neither of its temperatures is given as a value. Couplings from small turns may not hold so far from the calculated order, so they suggest only that turning some spins would lower it.", "The remaining notes are on the crystal's structure and ground state.", "In its magnetic order, a distortion strains the crystal by up to 2.0% and shifts atoms by up to 0.03 Å, which is averaged out in the structure that is given."]}, "run_times": {"this_property": ["r²SCAN single point (16 atoms, 48 k-points, spin-polarised, light settings): 19 s on 4 vCPUs (Intel Xeon).", "r²SCAN single point with exchange couplings (16 atoms, 108 k-points, spin-polarised): 38 min on 16 vCPUs (Intel Xeon).", "UppASD, classical Heisenberg Monte Carlo temperature scan with the model's ground state and spin waves (8 spins and 1,204 couplings per cell, supercells of some thousands of spins): 31 s on 16 vCPUs (AMD EPYC).", "Together these used 10 vCPU-hours."]}}